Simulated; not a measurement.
{"formula": "Li3CrV2Se6", "space_group": "C2/m", "property": "Bader charges", "method": {"name": "r²SCAN, with Bader's analysis of the density", "program": "our DFT code", "known_error": "In our tests on over 100 crystals, our DFT code's and VASP's mean charges of an element differed by 0.01 e in the median, and by about 0.3 e at most, in perchlorates, where our DFT code's match a calculation with all the electrons."}, "notes": ["A Bader charge is not an oxidation state: in a salt it's usually smaller, and in an alloy it also counts how the atoms share the space.", "Our own script averages the atoms' charges, and gives any maximum of the density on a bond between two like atoms of a non-metal or metalloid to those atoms.", "Electrons between the atoms, as in an electride, count as an atom's unless the density has a maximum there.", "The remaining notes are on the crystal's structure and ground state.", "Without a U, r²SCAN can turn an insulating sulfide or selenide with moments into a metal, as r²SCAN did GaV₄S₈ in our tests, though most such metals had no gap in HSE06 either.", "r²SCAN can give a metal moments that are too large, or that the real one lacks, and can choose the wrong order."], "caution": "The crystal's structure or ground state is in some doubt; see the notes after the results.", "values": {"mean_charges_e": {"Li": 0.9, "Cr": 1.27, "V": 1.4, "Se": -1.13}, "mean_basin_volumes_Å3": {"Li": 3.8, "Cr": 10.6, "V": 10.8, "Se": 29.9}}, "structure": {"cell": {"a": 6.44, "b": 10.986, "c": 6.661, "beta": 108.85}, "sites": [["Li", "2a", 0, 0, 0], ["Li", "4g", 0, 0.3241, 0], ["Cr", "2d", 0, 0.5, 0.5], ["V", "4h", 0, 0.1535, 0.5], ["Se", "4i", 0.2533, 0, 0.7358], ["Se", "8j", 0.2369, 0.3334, 0.7241]], "relaxed_in": "r²SCAN", "starting_structure": "a calculated one from the Alexandria database"}, "ground_state": {"method": "r²SCAN", "program": "our DFT code", "energy_above_hull_meV_per_atom": 23, "magnetic_order": "ferromagnetic", "kind_of_order_is_decided_in_this_method": false}, "notes_on_the_results": {"notes": ["The remaining notes are on the crystal's structure and ground state.", "The magnetic order is undecided, since the lowest states are too close to rank with confidence."]}, "run_times": {"this_property": ["Our DFT code, r²SCAN single point with Bader charges (12 atoms, 8×8×8 k-mesh, spin-polarised): 88 s on 16 vCPUs (Intel Xeon)."]}}